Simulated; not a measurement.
{"formula": "La3CuZn", "space_group": "Cmcm", "property": "Bader charges", "method": {"name": "r²SCAN, with Bader's analysis of the density", "program": "our DFT code", "known_error": "In our tests on over 100 crystals, our DFT code's and VASP's mean charges of an element differed by 0.01 e in the median, and by about 0.3 e at most, in perchlorates, where our DFT code's match a calculation with all the electrons."}, "notes": ["Sites are numbered by element in the order of the structure's list, and are given only where an element's atoms differ by 0.05 e or more.", "A Bader charge is not an oxidation state: in a salt it's usually smaller, and in an alloy it also counts how the atoms share the space.", "Our own script averages the atoms' charges, and gives any maximum of the density on a bond between two like atoms of a non-metal or metalloid to those atoms.", "Electrons between the atoms, as in an electride, count as an atom's unless the density has a maximum there."], "caution": "The crystal's structure or ground state is in some doubt; see the notes after the results.", "structure": {"cell": {"a": 5.303, "b": 19.884, "c": 5.295}, "sites": [["La", "4c", 0, 0.0685, 0.25], ["La", "4c", 0, 0.2492, 0.25], ["La", "4c", 0, 0.4292, 0.25], ["Cu", "4c", 0, 0.6566, 0.25], ["Zn", "4c", 0, 0.8437, 0.25]], "relaxed_in": "r²SCAN", "starting_structure": "a calculated one from the Alexandria database"}, "values": {"mean_charges_e": {"La": 0.85, "Cu": -1.29, "Zn": -1.25}, "charges_of_unlike_sites_e": {"La1": 0.67, "La2": 1.18, "La3": 0.69}, "mean_basin_volumes_Å3": {"La": 28.6, "Cu": 26.5, "Zn": 27.3}}, "ground_state": {"method": "r²SCAN", "program": "our DFT code", "energy_above_hull_meV_per_atom": 39, "magnetic_order": "antiferromagnetic"}, "notes_on_the_results": {"notes": ["The remaining notes are on the crystal's structure and ground state.", "DFT often gives a metal weak moments that the real one lacks, so this one's may not be real."]}, "run_times": {"this_property": ["Our DFT code, r²SCAN single point with Bader charges (20 atoms, 168 k-points, spin-polarised): 2.4 min on 16 vCPUs (AMD EPYC)."]}}